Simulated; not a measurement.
{"formula": "Hf2MnCo5B2", "space_group": "P4/mbm", "property": "plasma frequency and Fermi velocity", "method": {"name": "r²SCAN", "program": "The DFT code and BoltzTraP2 26.3.1", "known_error": "In our tests on 28 metals, its plasma frequencies missed the measured ones by 13% in the median and were mostly too high, most of all in the magnets Fe and FeSn, at 1.7 and 2.6 times the measured."}, "notes": ["BoltzTraP2 interpolated the bands from 112 irreducible k-points. The sums over the Fermi surface are at 300 K, without spin–orbit coupling. The plasma frequency is Drude's, unscreened. All electrons are taken to have one mean free path λ, which isn't calculated. Correlations that make electrons heavier are left out.", "These are the figures of the magnetic order that is given, and can change much with that order.", "The remaining notes are on the crystal's structure and ground state.", "r²SCAN can give a metal moments that are too large, or that the real one lacks, and can choose the wrong order."], "caution": "The crystal's structure or ground state is in some doubt; see the notes after the results.", "values": {"plasma_frequency_eV": 2.63, "rms_fermi_velocity_1e5_m_per_s": 3.27, "resistivity_times_mean_free_path_1e-16_ohm_m2": 25.5, "lowest_plasma_frequency_eV": 1.92, "highest_plasma_frequency_eV": 3.65, "resistivity_times_mean_free_path_along_best_axis_1e-16_ohm_m2": 14.7, "resistivity_times_mean_free_path_along_worst_axis_1e-16_ohm_m2": 40.2, "spin_polarisation_of_current_percent": 46}, "structure": {"cell": {"a": 8.672, "c": 3.018}, "sites": [["Hf", "4g", 0.1772, 0.6772, 0], ["Mn", "2a", 0, 0, 0], ["Co", "2c", 0, 0.5, 0.5], ["Co", "8j", 0.0674, 0.2223, 0.5], ["B", "4g", 0.3815, 0.8815, 0]], "relaxed_in": "r²SCAN", "starting_structure": "a calculated one from the Open Quantum Materials Database"}, "ground_state": {"method": "r²SCAN", "program": "dft", "energy_above_hull_meV_per_atom": 0, "magnetic_order": "ferromagnetic", "kind_of_order_is_decided_in_this_method": false}, "notes_on_the_results": {"notes": ["The plasma frequency is 1.92 eV in the ab plane and 3.65 along c, with a root mean square of 2.63.", "The resistivity times λ is 40.2 × 10⁻¹⁶ Ω m² in the ab plane and 14.7 along c, with a harmonic mean of 25.5.", "The mean plasma frequency is 2.24 eV for the majority spin and 1.36 eV for the minority spin, which add in squares. In these sums the two spins have 0.22 and 0.06 states per eV and atom, with root-mean-square velocities of 3.13 and 3.72 × 10⁵ m/s. With one relaxation time, the current's spin polarisation is 46%, in favour of the majority spin.", "The remaining notes are on the crystal's structure and ground state.", "The magnetic order is undecided, since the lowest states are too close to rank with confidence."]}, "run_times": {"this_property": ["r²SCAN single point with band energies, 4 runs (20 atoms, 352 k-points, spin-polarised): from 41 s (bands at 112 k-points) to 2.7 min (bands at 160 k-points) on 16 vCPUs, summing to 5.7 min.", "BoltzTraP2, band interpolation and Boltzmann transport, 2 runs (20 atoms, 14 bands): 7 s (50 irreducible k-points) and 8 s (112 irreducible k-points) on 4 vCPUs (AMD EPYC).", "Together these used 93 vCPU-minutes."]}}